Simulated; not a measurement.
{"formula": "Ag5(AsO4)F2", "space_group": "Amm2", "property": "point defect", "of": {"defect": "F vacancy"}, "method": {"name": "r²SCAN supercell at one k-point, searched from several starting structures in PBEsol, corrected for its size, and set against HSE06's band edges", "program": "VASP 6.6.1, with our DFT code for the band edges and the permittivity, and pydefect 0.10.1 for the correction", "known_error": "Seven anion vacancies' levels were 0.6 eV from measured ones on average; formation energies were 0.5 eV off for Schottky and Frenkel pairs, nearly all in halides, and a like calculation of neutral oxygen vacancies was 0.8 eV off; those tests had no host whose gap r²SCAN closes."}, "notes": ["The remaining notes are on the crystal's structure and ground state.", "r²SCAN puts Cu's and Ag's filled d levels too high, so such a compound's gap is typically 0.8 to 1.5 eV too narrow, and can close."], "caution": "Some of these results are doubtful; see the notes after them.", "structure": {"cell": {"a": 6.999, "b": 8.876, "c": 5.589}, "sites": [["Ag", "2a", 0, 0, 0], ["Ag", "8f", 0.2524, 0.1676, 0.3994], ["As", "2b", 0.5, 0, 0.8868], ["O", "4c", 0.3073, 0, 0.0715], ["O", "4e", 0.5, 0.1576, 0.7152], ["F", "4d", 0, 0.1876, 0.6691]], "relaxed_in": "r²SCAN", "starting_structure": "a calculated one from the Alexandria database"}, "values": {"stable_charges": null, "transition_levels": null, "formation_energy_with_fermi_level_at_valence_band_top_eV": null, "formation_energy_with_fermi_level_in_mid_gap_eV": null}, "ground_state": {"method": "r²SCAN", "program": "our DFT code", "energy_above_hull_meV_per_atom": 24, "magnetic_order": "none"}, "notes_on_the_results": {"notes": ["Charges from +1 to −1 were calculated, in a supercell of 72 atoms whose images lie 9.5 Å apart. There, at one mean-value k-point, away from Γ, VASP relaxed three defect structures with PBEsol, and then, with r²SCAN, the best at each charge that the defect held. A relaxation stops, often at its first step in the second functional, once it is predicted to gain under 4 meV more in the first or 8 meV in the second, and that gain is counted. One that runs out of steps may have up to 50 meV left. The size correction (after Kumagai and Oba) uses a static permittivity of 9.7 to 14.7 by axis, from our DFT code's perturbation theory with r²SCAN. That functional gives this crystal a direct gap of only 0.33 eV, so the permittivity is a rough one, from a coarse k-mesh that avoids the points of high symmetry.", "The band edges are HSE06's, by our DFT code, 1.2 eV apart. Aligned by the mean electrostatic potential, HSE06's valence-band top lies 0.81 eV below r²SCAN's, and its conduction-band bottom 0.32 eV above r²SCAN's, whose gap is 0.05 eV with the supercell's settings. Unless it is said below, a deep level stays put while those edges move, so its depth changes by that edge's shift.", "The defect's levels aren't settled, since at a charge of +1 and −1 the whole cell rearranged. Started from the same rearrangement, the perfect supercell falls by 0.46 eV in PBEsol, so at the search's rough settings the crystal itself isn't stable.", "These further numbers aren't settled. States at a charge of +1 and −1 aren't counted, since the whole cell rearranged. If they are counted, then by r²SCAN's own states, at +1 and −1, (+1/−1) lies 0.12 eV below the conduction-band bottom. A rearranged cell's energy may include the 0.46 eV that the perfect supercell gains too. The formation energy in mid-gap is then −0.03 eV, under the conditions of growth that favour the defect most."]}, "run_times": {"this_property": ["Our DFT code, r²SCAN single point (12 atoms, 60 k-points): 11 s on 4 vCPUs (Intel Xeon).", "Our DFT code, HSE06 single point with band energies (12 atoms, 90 k-points, bands at 1 k-point): 91 s on 16 vCPUs (AMD EPYC).", "Our DFT code, r²SCAN single point with band energies (12 atoms, 180 k-points, bands at 4 k-points): 20 s on 4 vCPUs (Intel Xeon).", "Our DFT code, r²SCAN DFPT permittivity and Born charges with their ground state (12 atoms, 64 k-points): 3.2 min on 16 vCPUs (AMD EPYC).", "Our DFT code, r²SCAN DFPT Γ-point phonons with their ground state (12 atoms, 64 k-points): 15 min on 16 vCPUs (AMD EPYC).", "pydefect, finite-size charge corrections, 8 runs: 2 to 3 s each on 4 vCPUs (AMD EPYC), summing to 23 s.", "Its runs, timed or not, include those on the perfect crystal, and any on an element, but not those behind its hull of competing phases."]}}